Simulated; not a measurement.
{"formula": "Sb2OTe2", "space_group": "C2/m", "property": "point defect", "of": {"defect": "Te vacancy", "site": ["Te", "4i", 0.351, 0, 0.4078]}, "method": {"name": "HSE06 supercell at one k-point, with the atoms held where r²SCAN+rVV10 left them after a search in PBEsol, and corrected for its size", "program": "VASP 6.6.1, with our DFT code for the band gap and the permittivities, our DFT code for the step to the valence-band top, and pydefect 0.10.1 for the correction", "known_error": "Seven anion vacancies' levels were 0.5 eV from measured ones on average. Any check of this hybrid's levels against measurement, here or in the notes, used r²SCAN's step from the supercell's highest filled level to the valence-band top. None was repeated with the hybrid's own step, which is used here. That step is calculated in our DFT code, and is taken to be the same in VASP."}, "notes": ["The remaining notes are on the crystal's structure and ground state.", "The ground state's two gaps alone don't show whether spin–orbit coupling has inverted the bands.", "Without spin–orbit coupling, a narrow gap in r²SCAN+rVV10 of a compound of Sb, Te, Hg or Tl can be too wide as well as too narrow."], "caution": "Some of these results are doubtful; see the notes after them.", "structure": {"cell": {"a": 12.039, "b": 4.227, "c": 11.207, "beta": 103.61}, "sites": [["Sb", "4i", 0.1138, 0, 0.3781], ["Sb", "4i", 0.2087, 0, 0.8801], ["O", "4i", 0.2591, 0, 0.0641], ["Te", "4i", 0.351, 0, 0.4078], ["Te", "4i", 0.4268, 0, 0.8213]], "relaxed_in": "r²SCAN+rVV10", "starting_structure": "a guess, made by putting other elements into another crystal's structure, and relaxing or resizing it with learned potentials"}, "values": {"host_band_gap_eV": 0.41, "stable_charges": [2, 1, 0], "further_charges_may_be_stable": true, "transition_levels": [{"charges": "+2/+1", "above_valence_band_eV": 0.18, "below_conduction_band_eV": 0.23}, {"charges": "+1/0", "above_valence_band_eV": null, "below_conduction_band_eV": null}]}, "ground_state": {"method": "r²SCAN+rVV10", "program": "our DFT code", "energy_above_hull_meV_per_atom": 50, "magnetic_order": "none"}, "notes_on_the_results": {"notes": ["Charges from +2 to 0 were calculated, in a supercell of 50 atoms whose images lie 11.2 Å apart. There, at one mean-value k-point, away from Γ, VASP relaxed eight defect structures with PBEsol, and then, with r²SCAN+rVV10, the best at each charge that the defect held. A relaxation stops, often at its first step in the second functional, once it is predicted to gain under 4 meV more in the first or 8 meV in the second, and that gain is counted. One that runs out of steps may have up to 50 meV left. The size correction (after Kumagai and Oba) uses a static permittivity taken as 13 to over 200 by axis. In our DFT code's perturbation theory with r²SCAN a polar vibration is too near zero in frequency to fix the permittivity, and that vibration is taken as real and very soft. That functional gives this crystal a direct gap of only 0.31 eV, so the permittivity is a rough one, from a coarse k-mesh that avoids the points of high symmetry. Of two sites it is on the one that is lowest at a charge of +2, by 0.03 eV in PBEsol. Its other charges were started only there, and on another site its levels may differ.", "VASP then ran HSE06 on three of the defect's structures and on the perfect cell, with the atoms held. Those are the states that were stable in r²SCAN or might become so, and the hybrid hasn't tested any other charge. The valence-band top is the perfect cell's highest level, moved by HSE06's own step from its k-point to the true top, and the gap of 0.4 eV is HSE06's by our DFT code. These values leave out spin–orbit coupling, which narrows the ground state's gap by 0.03 eV. The step from the perfect cell's highest filled level to the valence-band top is 0.20 eV, by two HSE06 runs in our DFT code on r²SCAN+rVV10's structures: the perfect supercell at its one k-point, and the crystal's own cell on a k-mesh. Having only one k-point shifts that level, usually downwards through the exact exchange, and counting the step from it cancels that error.", "As the Fermi level rises through the gap, the defect's charge goes from +2 to +1, then 0. (+2/+1) lies 0.18 eV above the valence-band top and 0.23 eV below the conduction-band bottom. (+1/0) isn't settled: at a charge of 0, a further electron may well be held like the one before it, but this method can't show by how much. It isn't known whether the defect can turn negative.", "Counting from the valence-band top, the study from r²SCAN+rVV10's energies, in the same gap, has (+2/+1) at 0.07 eV; (+1/0) not settled.", "At a charge of +2, its 3 nearest Sb (at first 2.80 to 3.15 Å away) move by up to 0.5 Å outwards. At a charge of +1, with one unpaired electron and 44% of the atoms' spin on one Sb, its 3 nearest Sb (at first 2.80 to 3.15 Å away) move by up to 0.1 Å outwards and 0.7 Å inwards.", "That near the valence-band top, and at so high a charge, (+2/+1) may not lie in the gap at all, given the error of the correction for the cell's size. Not every starting structure settled in the search for a distortion that traps an electron at a charge of +2, so a lower state at a charge of +1 may have been missed.", "These further numbers aren't settled. By HSE06's own states, at +2, +1 and 0, (+1/0) lies 0.13 eV inside the conduction band."]}, "run_times": {"this_property": ["Our DFT code, r²SCAN single point, 2 runs (10 atoms): 10 s (36 k-points) and 22 s (150 k-points) on 4 vCPUs (AMD EPYC).", "Our DFT code, r²SCAN single point with band energies, 2 runs (10 atoms, 96 k-points): 9 s (bands at 51 k-points) and 17 s (bands at 159 k-points) on 16 vCPUs (AMD EPYC).", "Our DFT code, r²SCAN single point with band energies (10 atoms, 96 k-points, bands at 4 k-points): 24 s on 4 vCPUs (Intel Xeon).", "Our DFT code, HSE06 single point with band energies, 4 runs (10 atoms, 81 k-points): from 2.4 min (bands at 1 k-point) to 9.2 min (bands at 8 k-points) on 16 vCPUs, summing to 21 min.", "Our DFT code, r²SCAN DFPT permittivity and Born charges with their ground state (10 atoms, 30 k-points): 2.1 min on 16 vCPUs (Intel Xeon).", "Our DFT code, r²SCAN DFPT Γ-point phonons with their ground state (10 atoms, 30 k-points): 7.8 min on 16 vCPUs (Intel Xeon).", "pydefect, finite-size charge corrections, 9 runs: 2 to 5 s each on 4 vCPUs, summing to 29 s.", "Our DFT code, HSE06 single point of the perfect supercell for the step to the valence-band top (50 atoms, 1 k-point): 28 s on 16 vCPUs (Intel Xeon).", "Our DFT code, HSE06 single point with band edges for the step to the valence-band top (10 atoms, 105 k-points): 69 s on 16 vCPUs (Intel Xeon).", "Its runs, timed or not, include those on the perfect crystal, and the semilocal search for the defect's structures."]}}